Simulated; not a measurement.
{"material": "amorphous Zn₇₁Ga₁₅W₁₄ oxide", "nominal_atomic_percent": {"Ga": 6.37, "O": 57.54, "W": 5.94, "Zn": 30.15}, "how_its_cells_were_made": "The learned potential PET-MAD-S 1.6 cooled 6 melts of about 99 atoms (starting temperature 2200 to 2700 K) at 48 to 60 K/ps, with its pressure corrected to DFT's, to 45% of their starting temperature, and then to 300 K in a few ps. VASP, in r²SCAN+rVV10 without spin, then relaxed each glass's atoms and volume at 0 K. Springs kept the hot anions from pairing. So fast a quench leaves more disorder than a real glass has, and the composition may really crystallise or unmix.", "cell": "Number 2 of 6. One cell's values scatter about the glass's.", "atoms_in_the_cell": {"Ga": 6, "O": 57, "W": 6, "Zn": 30}, "structure": {"method": "A learned potential's quench, last relaxed in r²SCAN+rVV10 by our DFT code.", "cubic_cell_side_angstrom": 10.94, "positions_angstrom": {"Ga": [[5.31, 2.54, 1.9], [8.62, 0.82, 6.61], [9.63, 1.78, 9.55], [0.08, 3.95, 0.07], [1.35, 4.17, 5.17], [5.5, 0.08, 5.56]], "O": [[3.51, 7.1, 7.94], [6.45, 0.9, 4.2], [0.86, 7.04, 9.19], [1.71, 3.24, 0.53], [3.57, 8.65, 2.29], [8.98, 0.62, 2.25], [10.51, 3.45, 9.33], [2.66, 0.11, 0.59], [7.14, 9.03, 1.71], [5.88, 7.33, 10.8], [0.26, 3.54, 6.49], [7.21, 10.55, 6.68], [1.6, 0.07, 6.05], [8.53, 5.31, 6.82], [4.43, 10.31, 7.17], [5.7, 0.71, 1.43], [0.71, 1.21, 2.81], [9.8, 0.79, 8.01], [5.56, 9.31, 4.83], [9.45, 3.72, 1.07], [3.39, 0.0, 3.8], [9.02, 3.41, 4.24], [8.76, 7.81, 10.58], [10.45, 8.43, 5.8], [5.34, 6.09, 2.4], [0.74, 7.31, 3.23], [2.04, 1.74, 8.54], [4.4, 6.61, 5.06], [10.89, 5.8, 0.44], [2.5, 8.44, 5.51], [7.95, 1.8, 10.25], [0.98, 6.09, 5.7], [3.05, 4.24, 5.87], [7.79, 5.51, 9.55], [5.43, 1.45, 8.67], [7.18, 6.7, 4.55], [0.9, 4.35, 3.38], [7.8, 2.5, 6.56], [3.17, 5.84, 0.19], [0.42, 9.19, 0.74], [7.02, 3.1, 2.35], [5.0, 3.1, 0.17], [3.86, 2.94, 2.89], [2.54, 4.76, 8.97], [8.23, 9.21, 4.11], [9.8, 0.73, 5.21], [5.86, 4.14, 4.66], [6.98, 7.54, 7.47], [0.82, 9.78, 3.78], [10.86, 1.01, 10.67], [1.61, 9.72, 8.5], [4.76, 1.77, 6.13], [8.85, 6.19, 2.18], [1.97, 2.27, 4.67], [5.76, 4.82, 7.53], [3.09, 8.13, 10.4], [6.77, 9.9, 9.88]], "W": [[1.75, 0.49, 4.34], [5.68, 5.84, 4.12], [7.15, 8.53, 10.93], [0.91, 7.71, 5.02], [2.56, 6.63, 9.47], [7.25, 5.83, 7.89]], "Zn": [[7.27, 10.72, 2.9], [10.94, 5.69, 2.4], [9.91, 1.83, 3.58], [9.37, 3.66, 6.18], [3.43, 3.97, 10.7], [3.87, 5.57, 6.84], [8.82, 5.57, 0.24], [6.03, 1.56, 10.45], [6.05, 2.73, 7.36], [7.16, 8.68, 5.74], [10.64, 0.04, 1.34], [4.21, 7.21, 1.09], [2.99, 9.07, 7.38], [1.2, 3.49, 8.14], [7.2, 2.6, 4.45], [1.95, 2.95, 2.47], [1.64, 8.83, 2.15], [8.23, 7.7, 3.06], [3.66, 1.16, 7.73], [8.28, 2.09, 1.16], [0.72, 0.31, 7.82], [3.98, 8.63, 4.18], [10.74, 7.67, 10.71], [1.83, 1.49, 10.5], [6.03, 10.54, 8.26], [1.94, 9.76, 10.33], [8.45, 4.4, 2.72], [4.02, 2.92, 4.8], [4.09, 10.65, 1.76], [9.9, 9.93, 4.52]]}}, "density": {"method": "The volume that VASP's r²SCAN+rVV10 gave after the learned potential's quench.", "known_error": "It was 4% from the measured density (root mean square) in 45 oxide glasses and dense films.", "g_per_cm3": 5.57}, "thermal_conductivity": {"method": "Calculated by the harmonic theory of Allen and Feldman, in r²SCAN+rVV10 without spin, by our plane-wave PAW DFT code. That relaxed the cell's atoms again at its volume, to 0.003 eV/Å, and found its force constants by perturbation theory, at 500 eV and Γ. They were interpolated to 4×4×4 wavevectors, with the long-ranged forces of the Born charges. A mode's diffusivity sums its couplings to the others by the heat flux, and we gave that sum's delta function a Gaussian's standard deviation of 0.93 meV, which is four spacings of the lower half of the modes. The modes have Bose–Einstein statistics, and the structure is frozen at every temperature. Anharmonicity, the long free paths of sound waves, any electrons' heat and a film's interfaces are left out.", "known_error": "It usually reads low, and it failed its check on films. For about 55 bulk oxide glasses at room temperature, it gave a median 0.8 of the measured value, and 0.65 to 1.1 for eight in ten. About a quarter of those were measured as diffusivities, which we multiplied by our own heat capacities. For 19 oxide and nitride films the median was 0.8 too, but that range was 0.5 to 1.6, and it predicted the changes between one laboratory's films no better than assuming none. In–Zn and In–Ga–Zn oxides read 0.45 to 0.75, and no oxide of Hf or Zr could be checked. Other temperatures are nearly unchecked, and the cold values can be much lower still, as Si₃N₄'s was at 100 K.", "at_300_k_w_per_m_k": 0.602, "along_x_y_and_z_at_300_k_w_per_m_k": [0.569, 0.623, 0.615], "by_temperature_w_per_m_k": {"100 K": 0.387, "150 K": 0.481, "200 K": 0.538, "250 K": 0.576, "300 K": 0.602, "400 K": 0.635, "500 K": 0.653, "600 K": 0.664}}, "dielectric_response": {"method": "Perturbation theory in r²SCAN+rVV10 by our DFT code, on a shifted 2×2×2 mesh, with the ions' part from the harmonic modes at Γ. One soft mode can dominate that part in a cell.", "known_error": "These weren't themselves checked against measurements. In 356 oxide cells both constants were a median 2% above those of a method in VASP, whose static constant erred by about 25% against measured oxides. That one was 1.6 to 1.8 times too high for five of nine films with much La or Zr, and only 0.4 to 0.6 of the four highest measured constants, those of Nb₂O₅, SrTa₂O₆, LaLuO₃ and a bismuth borate.", "electronic_dielectric_constant": 3.73, "static_dielectric_constant": 11.1, "mean_born_charges_e": {"Ga": 2.89, "O": -1.89, "W": 4.37, "Zn": 2.14}}, "run_times": ["r²SCAN+rVV10 relaxation, perturbation theory with a field and Allen–Feldman sums in our DFT code (99 atoms): 587 s on 16 vCPUs (AMD EPYC)."]}